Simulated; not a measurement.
{"series": "Wet etching by Br₂, as an oxidant, with 3 further water molecules: Si(SiH₃)–SiH₃, with OH or F on the centre", "what_changes": "the number of F groups on the centre", "about": "These values are gathered from the members' own records, and the series may have further members that aren't given here. A pair of members is compared in the methods that have both. The methods disagree on it if two put it in opposite orders, each by more than any stated margin, and it's otherwise too close to tell if one is within that margin. Signs are counted likewise. A percentage is null where the mean size is within the margin. Agreement between methods doesn't show that they're right.", "quantities": [{"quantity": "the free-energy barrier at 25 °C, in kJ/mol, as the largest rise from the separate reactants, their complex or an intermediate", "methods_and_checks": ["Each cluster is a free molecule, whose name gives the bond that breaks after a dash, or as atoms 1 and 2 of its SMILES, and one step's rate isn't a film's etch rate. The functionals' values are def2-TZVPD single points by PySCF 2.15.1, in SMD water unless another continuum is named, on B3LYP-D4's structures, which a learned potential proposed, and with B3LYP-D4's vibrations. Any CCSD(T) is Psi4 1.11's DLPNO, with MP2's correction to the basis limit and ωB97M-V's solvation. The separate reactants are the cluster alone, and the etchant with its waters, each at 1 mol/L but for water, which is pure. Every method's barrier is along the path whose top is the lowest found by ωB97M-V, though it may start from a minimum beside that path, and every method's highest free energy is on that same path, which needn't be the lowest by the other methods. These calculations missed their check against measurements. ωB97M-V's barriers are 13 kJ/mol (17%) off on average for molecules in water, and order 49 of 53 clearly different pairs rightly, but its differences are about as far off as the measured ones are large. Against films' etch rates it's 27 kJ/mol (30%) off for Si, Ge and their compounds, and 44 (54%) too low for metals' oxides. It orders only 24 of 35 clear pairs of films rightly, and wrongly makes nitride faster than silica in dilute HF, and Ge slower than Si in H₂O₂.", "The products' complex is the lowest oxidised form that was found, which may lie further steps beyond the last saddle."], "members": [{"member": "Si(SiH₃)(OH)₂–SiH₃", "note": "Oxidation in one step.", "ωB97M-V": 70.3, "PBE0-D3(BJ)": 44.6, "r²SCAN-D4": 32.7, "LC-ωPBE-D3(BJ)": 79.1, "ωB97M-V in C-PCM": 69.9}, {"member": "Si(SiH₃)F₂–SiH₃", "note": "Oxidation in one step.", "ωB97M-V": 76.9, "PBE0-D3(BJ)": 72.7, "r²SCAN-D4": 63.5, "LC-ωPBE-D3(BJ)": 80.3, "ωB97M-V in C-PCM": 77.9}], "agreement": {"margin": 4.0, "all methods": {"on_each_member's_sign": {"agree": 2, "disagree": 0}, "on_each_pair's_order": {"agree": 0, "disagree": 0, "too_close_to_tell": 1}}, "PBE0-D3(BJ) against ωB97M-V": {"on_each_member's_sign": {"agree": 2, "disagree": 0}, "on_each_pair's_order": {"agree": 1, "disagree": 0}, "mean_difference": -14.9, "mean_absolute_difference_as_percent_of_the_mean_size": 20.3, "mean_absolute_difference_in_changes_between_members_as_percent_of_their_mean_size": 325.8}, "r²SCAN-D4 against ωB97M-V": {"on_each_member's_sign": {"agree": 2, "disagree": 0}, "on_each_pair's_order": {"agree": 1, "disagree": 0}, "mean_difference": -25.5, "mean_absolute_difference_as_percent_of_the_mean_size": 34.6, "mean_absolute_difference_in_changes_between_members_as_percent_of_their_mean_size": 366.7}, "LC-ωPBE-D3(BJ) against ωB97M-V": {"on_each_member's_sign": {"agree": 2, "disagree": 0}, "on_each_pair's_order": {"agree": 0, "disagree": 0, "too_close_to_tell": 1}, "mean_difference": 6.1, "mean_absolute_difference_as_percent_of_the_mean_size": 8.3, "mean_absolute_difference_in_changes_between_members_as_percent_of_their_mean_size": 81.8}, "ωB97M-V in C-PCM against ωB97M-V": {"on_each_member's_sign": {"agree": 2, "disagree": 0}, "on_each_pair's_order": {"agree": 1, "disagree": 0}, "mean_difference": 0.3, "mean_absolute_difference_as_percent_of_the_mean_size": 1.0, "mean_absolute_difference_in_changes_between_members_as_percent_of_their_mean_size": 21.2}}}, {"quantity": "the path's highest free energy above the separate reactants at 25 °C, in kJ/mol", "methods_and_checks": ["Each cluster is a free molecule, whose name gives the bond that breaks after a dash, or as atoms 1 and 2 of its SMILES, and one step's rate isn't a film's etch rate. The functionals' values are def2-TZVPD single points by PySCF 2.15.1, in SMD water unless another continuum is named, on B3LYP-D4's structures, which a learned potential proposed, and with B3LYP-D4's vibrations. Any CCSD(T) is Psi4 1.11's DLPNO, with MP2's correction to the basis limit and ωB97M-V's solvation. The separate reactants are the cluster alone, and the etchant with its waters, each at 1 mol/L but for water, which is pure. Every method's barrier is along the path whose top is the lowest found by ωB97M-V, though it may start from a minimum beside that path, and every method's highest free energy is on that same path, which needn't be the lowest by the other methods. These calculations missed their check against measurements. ωB97M-V's barriers are 13 kJ/mol (17%) off on average for molecules in water, and order 49 of 53 clearly different pairs rightly, but its differences are about as far off as the measured ones are large. Against films' etch rates it's 27 kJ/mol (30%) off for Si, Ge and their compounds, and 44 (54%) too low for metals' oxides. It orders only 24 of 35 clear pairs of films rightly, and wrongly makes nitride faster than silica in dilute HF, and Ge slower than Si in H₂O₂.", "The products' complex is the lowest oxidised form that was found, which may lie further steps beyond the last saddle."], "members": [{"member": "Si(SiH₃)(OH)₂–SiH₃", "ωB97M-V": 70.3, "PBE0-D3(BJ)": 44.6, "r²SCAN-D4": 32.7, "LC-ωPBE-D3(BJ)": 79.1, "ωB97M-V in C-PCM": 69.9}, {"member": "Si(SiH₃)F₂–SiH₃", "ωB97M-V": 76.9, "PBE0-D3(BJ)": 72.7, "r²SCAN-D4": 63.5, "LC-ωPBE-D3(BJ)": 80.3, "ωB97M-V in C-PCM": 77.9}], "agreement": {"margin": 4.0, "all methods": {"on_each_member's_sign": {"agree": 2, "disagree": 0}, "on_each_pair's_order": {"agree": 0, "disagree": 0, "too_close_to_tell": 1}}, "PBE0-D3(BJ) against ωB97M-V": {"on_each_member's_sign": {"agree": 2, "disagree": 0}, "on_each_pair's_order": {"agree": 1, "disagree": 0}, "mean_difference": -14.9, "mean_absolute_difference_as_percent_of_the_mean_size": 20.3, "mean_absolute_difference_in_changes_between_members_as_percent_of_their_mean_size": 325.8}, "r²SCAN-D4 against ωB97M-V": {"on_each_member's_sign": {"agree": 2, "disagree": 0}, "on_each_pair's_order": {"agree": 1, "disagree": 0}, "mean_difference": -25.5, "mean_absolute_difference_as_percent_of_the_mean_size": 34.6, "mean_absolute_difference_in_changes_between_members_as_percent_of_their_mean_size": 366.7}, "LC-ωPBE-D3(BJ) against ωB97M-V": {"on_each_member's_sign": {"agree": 2, "disagree": 0}, "on_each_pair's_order": {"agree": 0, "disagree": 0, "too_close_to_tell": 1}, "mean_difference": 6.1, "mean_absolute_difference_as_percent_of_the_mean_size": 8.3, "mean_absolute_difference_in_changes_between_members_as_percent_of_their_mean_size": 81.8}, "ωB97M-V in C-PCM against ωB97M-V": {"on_each_member's_sign": {"agree": 2, "disagree": 0}, "on_each_pair's_order": {"agree": 1, "disagree": 0}, "mean_difference": 0.3, "mean_absolute_difference_as_percent_of_the_mean_size": 1.0, "mean_absolute_difference_in_changes_between_members_as_percent_of_their_mean_size": 21.2}}}, {"quantity": "the free energy of the whole reaction with the neutral reagent, between separate molecules with no explicit water at 25 °C, in kJ/mol", "methods_and_checks": ["Each cluster is a free molecule, whose name gives the bond that breaks after a dash, or as atoms 1 and 2 of its SMILES, and one step's rate isn't a film's etch rate. The functionals' values are def2-TZVPD single points by PySCF 2.15.1, in SMD water unless another continuum is named, on B3LYP-D4's structures, which a learned potential proposed, and with B3LYP-D4's vibrations. Any CCSD(T) is Psi4 1.11's DLPNO, with MP2's correction to the basis limit and ωB97M-V's solvation. The separate reactants are the cluster alone, and the etchant with its waters, each at 1 mol/L but for water, which is pure.", "Against eight measured equilibria, ωB97M-V's net reactions are 28 kJ/mol (109%) too favourable for the four in which HF replaces a borate's OH, and 6 (47%) off on average for the rest."], "members": [{"member": "Si(SiH₃)(OH)₂–SiH₃", "ωB97M-V": -309.0, "PBE0-D3(BJ)": -293.6, "r²SCAN-D4": -302.7, "LC-ωPBE-D3(BJ)": -305.2, "CCSD(T)": -303.2, "ωB97M-V in C-PCM": -307.1}, {"member": "Si(SiH₃)F₂–SiH₃", "ωB97M-V": -298.1, "PBE0-D3(BJ)": -283.1, "r²SCAN-D4": -293.1, "LC-ωPBE-D3(BJ)": -293.8, "CCSD(T)": -293.4, "ωB97M-V in C-PCM": -296.0}], "agreement": {"margin": 4.0, "all methods": {"on_each_member's_sign": {"agree": 2, "disagree": 0}, "on_each_pair's_order": {"agree": 1, "disagree": 0}}, "PBE0-D3(BJ) against ωB97M-V": {"on_each_member's_sign": {"agree": 2, "disagree": 0}, "on_each_pair's_order": {"agree": 1, "disagree": 0}, "mean_difference": 15.2, "mean_absolute_difference_as_percent_of_the_mean_size": 5.0, "mean_absolute_difference_in_changes_between_members_as_percent_of_their_mean_size": 3.7}, "r²SCAN-D4 against ωB97M-V": {"on_each_member's_sign": {"agree": 2, "disagree": 0}, "on_each_pair's_order": {"agree": 1, "disagree": 0}, "mean_difference": 5.65, "mean_absolute_difference_as_percent_of_the_mean_size": 1.9, "mean_absolute_difference_in_changes_between_members_as_percent_of_their_mean_size": 11.9}, "LC-ωPBE-D3(BJ) against ωB97M-V": {"on_each_member's_sign": {"agree": 2, "disagree": 0}, "on_each_pair's_order": {"agree": 1, "disagree": 0}, "mean_difference": 4.05, "mean_absolute_difference_as_percent_of_the_mean_size": 1.3, "mean_absolute_difference_in_changes_between_members_as_percent_of_their_mean_size": 4.6}, "CCSD(T) against ωB97M-V": {"on_each_member's_sign": {"agree": 2, "disagree": 0}, "on_each_pair's_order": {"agree": 1, "disagree": 0}, "mean_difference": 5.25, "mean_absolute_difference_as_percent_of_the_mean_size": 1.7, "mean_absolute_difference_in_changes_between_members_as_percent_of_their_mean_size": 10.1}, "ωB97M-V in C-PCM against ωB97M-V": {"on_each_member's_sign": {"agree": 2, "disagree": 0}, "on_each_pair's_order": {"agree": 1, "disagree": 0}, "mean_difference": 2.0, "mean_absolute_difference_as_percent_of_the_mean_size": 0.7, "mean_absolute_difference_in_changes_between_members_as_percent_of_their_mean_size": 1.8}}}]}